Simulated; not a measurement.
{"formula": "Cu2HgMnS4", "space_group": "I-42m", "property": "band gap", "method": {"name": "HSE06, without phonons or spin–orbit coupling", "program": "dft", "known_error": "In our tests HSE06 and r²SCAN disagreed on which magnets are half-metals, as on Co₂MnSi and Co₂FeSi, and we have no test of one spin's gap against measurement."}, "notes": ["HSE06 exaggerates a metal's splitting of the spins, and can make a half-metal of one that really has no such gap, or no moments.", "The calculation keeps the crystal's symmetry, so it could miss a gap that needs orbitals or charges to order, or atoms to pair.", "The remaining notes are on the crystal's structure and ground state.", "Without a U, r²SCAN can turn an insulating sulfide or selenide with moments into a metal, as r²SCAN did GaV₄S₈ in our tests, though most such metals had no gap in HSE06 either.", "r²SCAN can give a metal moments that are too large, or that the real one lacks, and can choose the wrong order."], "structure": {"cell": {"a": 5.426, "c": 10.763}, "sites": [["Cu", "4d", 0, 0.5, 0.25], ["Hg", "2a", 0, 0, 0], ["Mn", "2b", 0, 0, 0.5], ["S", "8i", 0.2284, 0.2284, 0.3624]], "relaxed_in": "r²SCAN", "starting_structure": "a calculated one from the Alexandria database"}, "values": {"band_gap_eV": 0.0, "gap_of_one_spin_eV": 2.55}, "ground_state": {"method": "r²SCAN", "program": "dft", "energy_above_hull_meV_per_atom": 33, "band_gap_eV": 0.0, "band_gap_with_spin_orbit_eV": 0.0, "magnetic_order": "ferrimagnetic"}, "notes_on_the_results": {"notes": ["It is a half-metal in HSE06: the minority spin has a gap of 2.55 eV, with the Fermi level about 0.6 eV above the gap's lower edge.", "In r²SCAN it is a half-metal too."]}, "run_times": {"this_property": ["HSE06 single point with band energies, 2 runs (8 atoms, 5×5×5 k-mesh, bands at 10 k-points, spin-polarised): 92 s to 2.2 min each on 16 vCPUs (Intel Xeon).", "PBEsol+U single point, 2 runs (8 atoms, 16 k-points, spin-polarised): 7 s each on 4 vCPUs (Intel Xeon).", "PBEsol+U search for the lowest filling of the orbitals (8 atoms, 16 k-points, spin-polarised, light settings): 9 s on 4 vCPUs (Intel Xeon).", "Together these used 62 vCPU-minutes."]}}